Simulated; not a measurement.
{"formula": "Cs5Tl9", "space_group": "P-62m", "property": "relaxed structure and formation energy", "method": {"name": "r²SCAN", "program": "our DFT code", "known_error": "On alloys and other crystals with few anions or none in our tests, it missed measured formation enthalpies by 0.05 eV per atom and volumes by 1.5% on average. Its competing phases and elements may have used any of our builds. Put on one zero, their energies agreed within 0.13 meV per atom in nine of ten, but about one magnetic run in fifty ended in another state."}, "notes": ["A learned potential took the relaxation's first steps, and DFT finished it. No distortion of lower symmetry was looked for, except any that an order of spins or orbitals brings, so the crystal may be unstable against one.", "The values with spin–orbit coupling rest on a further run, with no atom moved. All the others leave it out. In our tests on six compounds, our DFT code and VASP differed by 0.01 eV per atom on average in the coupling's effect on the formation energy.", "The hull is built from a list of measured and predicted phases of these elements, in the same method. Most of those were relaxed by a learned potential and then loosely by DFT, which in a few left the potential's cell as it was.", "Without spin–orbit coupling, which lowers free atoms of Tl, Pb, Bi and Po, the cohesive energy is too high.", "The states at the Fermi level are averaged over about 0.1 eV.", "A label such as Cs1 counts that element's sites, in the structure's order.", "The formation energy is relative to bcc Cs and hcp Tl.", "Our list of phases has no other structure of this formula, so none was compared."], "structure": {"cell": {"a": 10.632, "c": 18.494}, "sites": [["Cs", "1a", 0, 0, 0], ["Cs", "2d", "1/3", "2/3", 0.5], ["Cs", "6i", 0.2741, 0, 0.1859], ["Cs", "6i", 0.6134, 0, 0.3124], ["Tl", "2e", 0, 0, 0.3566], ["Tl", "3g", 0.7896, 0, 0.5], ["Tl", "4h", "1/3", "2/3", 0.1461], ["Tl", "6i", 0.276, 0, 0.412], ["Tl", "6i", 0.6202, 0, 0.0948], ["Tl", "6j", 0.172, 0.4667, 0]], "relaxed_in": "r²SCAN", "before_relaxation": {"source": "a calculated one from the Open Quantum Materials Database", "space_group": "P-62m", "cell": {"a": 10.553, "c": 18.262}, "sites": [["Cs", "1a", 0, 0, 0], ["Cs", "2d", "1/3", "2/3", 0.5], ["Cs", "6i", 0.2674, 0, 0.1869], ["Cs", "6i", 0.6101, 0, 0.3133], ["Tl", "2e", 0, 0, 0.3532], ["Tl", "3g", 0.7883, 0, 0.5], ["Tl", "4h", "1/3", "2/3", 0.1525], ["Tl", "6i", 0.2829, 0, 0.4103], ["Tl", "6i", 0.6175, 0, 0.0984], ["Tl", "6j", 0.1731, 0.464, 0]]}}, "values": {"formation_energy_eV_per_atom": -0.195, "energy_above_hull_meV_per_atom": 0, "cohesive_energy_eV_per_atom": 1.78, "band_gap_eV": 0.0, "states_at_fermi_level_per_eV_per_atom": 0.46, "unenhanced_sommerfeld_coefficient_mJ_per_K2_per_mol_of_atoms": 1.09, "density_g_per_cm3": 6.89, "volume_Å3_per_atom": 43.11, "magnetic_order": "none", "formation_energy_with_spin_orbit_eV_per_atom": -0.235, "band_gap_with_spin_orbit_eV": 0.0, "states_at_fermi_level_with_spin_orbit_per_eV_per_atom": 0.47, "dimensions_of_bonding": 3, "is_polar": false, "nearest_neighbours_Å": {"Tl–Tl": 3.11, "Cs–Tl": 3.94}, "neighbours": {"Cs1": "12 Tl (6 at 4.35 and 6 at 4.40 Å) and 6 Cs at 4.51 Å", "Cs2": "9 Tl (6 at 4.21 and 3 at 4.35 Å) and 6 Cs at 4.79 Å", "Cs3": "9 Tl at 3.95 to 4.30 Å and 6 Cs at 4.30 to 5.05 Å", "Cs4": "8 Tl at 3.94 to 4.51 Å and 5 Cs (1 at 4.30, 2 at 4.34 and 2 at 4.79 Å)", "Tl1": "6 Tl (3 at 3.11 and 3 at 3.47 Å) and 6 Cs (3 at 4.19 and 3 at 4.30 Å) [icosahedron]", "Tl2": "8 Tl (4 at 3.11, 2 at 3.47 and 2 at 3.87 Å) and 4 Cs (2 at 3.94 and 2 at 4.35 Å) [distorted icosahedron]", "Tl3": "6 Tl (3 at 3.33 and 3 at 3.46 Å) and 6 Cs (3 at 3.97 and 3 at 4.51 Å) [icosahedron]", "Tl4": "4 Tl (3 at 3.11 and 1 at 3.26 Å) and 6 Cs at 4.03 to 4.21 Å", "Tl5": "7 Tl at 3.29 to 3.51 Å and 5 Cs at 3.98 to 4.40 Å [icosahedron]", "Tl6": "9 Tl at 3.17 to 3.47 Å and 3 Cs (2 at 3.95 and 1 at 4.35 Å) [icosahedron]"}, "lowest_mixture_of_other_formulas": [{"formula": "Cs8Tl11", "space_group": "R-3c", "share_of_atoms": 0.711, "formation_energy_eV_per_atom": -0.219, "structure_is_by_analogy": true}, {"formula": "CsTl4", "space_group": "I4/mmm", "share_of_atoms": 0.289, "formation_energy_eV_per_atom": -0.121, "structure_is_from": "Alexandria"}], "energy_above_that_mixture_meV_per_atom": -5}, "notes_on_the_results": {"notes": ["The relaxed crystal is itself among the listed phases, one built by analogy with a form of Rb₅Tl₉.", "No lower state came from starting with parallel or opposed spins."]}, "run_times": {"relaxation_and_ground_state": ["The learned potential PET-MAD, first guess at the structure, which DFT may not use (42 atoms): 15 s on 4 vCPUs (AMD EPYC).", "Our DFT code, r²SCAN single point, 10 runs: from 10 s (42 atoms, 32 k-points, light settings) to 4.9 min (42 atoms, 32 k-points, spin-polarised, light settings) on 16 vCPUs, summing to 14 min.", "Our DFT code, r²SCAN relaxation, 2 runs (42 atoms): 37 s (32 k-points, 7 steps) and 84 s (75 k-points, 4 steps) on 16 vCPUs.", "Our DFT code, r²SCAN single point with band energies (42 atoms, 48 k-points, bands at 39 k-points): 1.7 min on 16 vCPUs (Intel Xeon).", "Our DFT code, r²SCAN single point with density of states (42 atoms, 18 k-points, 144-point k-mesh for the density of states): 32 s on 16 vCPUs (AMD EPYC).", "Our DFT code, r²SCAN+SOC single point with density of states (42 atoms, 18 k-points, 144-point k-mesh for the density of states): 5.2 min on 16 vCPUs (Intel Xeon).", "Together these used 6.2 vCPU-hours."]}}